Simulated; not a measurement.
{"material": "amorphous Ga₀.₉Y₀.₁O₁.₅ on 4H-SiC", "family": "amorphous insulators on GaN and silicon carbide", "design": {"channel": "4H-SiC", "host": "Ga", "guest": "Y", "share": 0.1, "nitrogen": 0}, "what": "one cell of amorphous Ga₀.₉Y₀.₁O₁.₅", "formula": "Ga43Y5O72", "method": "Quenched from the melt with the learned potential PET-MAD, which also gave the vibrations, and relaxed with its cell in r²SCAN (our DFT code). The gap with vibrations is from one snapshot, so its difference from the gap at rest is noisy. A gap is at Γ. It passes over one filled level for every 20 anions, and up to as many empty ones that are spread over fewer than ten atoms. The optical permittivity is from r²SCAN in VASP.", "check_against_measurements": {"summary": "Barriers for holes were compared with 18 photoemission values from three groups, mostly of simple oxides on GaN. A change of insulator within one group's values was 0.63 eV off, against 1.03 eV for predicting no change, but among the metal oxides alone it was hardly better than predicting no change. Barriers for electrons failed the same check (1.6 eV off, no better than no change), and oxynitrides, the interface's own dipole and the other properties are unchecked.", "properties": {"barrier for holes": {"bar": "missed, with an error in a change of 0.63 eV, where 0.5 was allowed and predicting no change gives 1.03", "least_change_taken_as_resolved": "0.65 eV"}}, "failed": {"barrier for electrons": "an error in a change of 1.63 eV, against a bar of 0.50 and 1.60 for predicting no change"}}, "caveats": ["The hybrid's gaps of these glasses can miss those of real films by about 2 eV either way. Silica's is 9.9 eV against a measured 8.9 (Afanas'ev and Stesmans, 2000), and MgO's barriers on GaN are 2.3 eV for holes and 0.1 for electrons, against a measured 1.2 and 2.8 (Supardan and colleagues, 2019)."], "caution": "Some of these results are doubtful; see the notes after them.", "quench_ps": 14.1, "partly_crystallised": false, "density_g_cm3": 4.849, "optical_permittivity_zz": 3.346, "gap_ev": {"r2scan": 2.817, "hse06": 3.962, "dielectric_dependent_pbe0": 5.193, "dielectric_dependent_pbe0_with_vibrations": 4.686}, "cations": {"Ga": {"anions_around": 4.395, "median_bond_angstrom": 1.879}, "Y": {"anions_around": 6.4, "median_bond_angstrom": 2.282}}, "largest_force_left_ev_angstrom": 0.049, "structure_from_learned_potential": {"lattice_angstrom": [[11.619, 0.0, 0.0], [0.0, 11.619, 0.0], [0.0, 0.0, 11.619]], "sites_fractional": [["O", 0.3557, 0.7137, 0.3301], ["Ga", 0.0595, 0.8311, 0.9723], ["Ga", 0.8917, 0.5666, 0.6155], ["Ga", 0.3246, 0.8728, 0.3224], ["Ga", 0.5688, 0.0432, 0.3541], ["O", 0.592, 0.0752, 0.5066], ["O", 0.3331, 0.6082, 0.5669], ["O", 0.2225, 0.7825, 0.6539], ["O", 0.2133, 0.2758, 0.6547], ["Ga", 0.903, 0.8457, 0.4736], ["O", 0.0692, 0.8649, 0.8192], ["Ga", 0.1573, 0.6183, 0.0965], ["O", 0.845, 0.8549, 0.1931], ["O", 0.721, 0.6674, 0.0963], ["Ga", 0.9575, 0.8213, 0.7161], ["Ga", 0.633, 0.394, 0.4086], ["O", 0.4714, 0.7811, 0.0085], ["Ga", 0.571, 0.7235, 0.109], ["O", 0.7585, 0.8415, 0.5332], ["Ga", 0.8295, 0.9661, 0.8996], ["O", 0.331, 0.9358, 0.1763], ["O", 0.0034, 0.9016, 0.5864], ["O", 0.4347, 0.3618, 0.5381], ["O", 0.8917, 0.8301, 0.9673], ["O", 0.122, 0.2324, 0.0631], ["O", 0.3575, 0.4598, 0.3087], ["Ga", 0.3855, 0.0895, 0.1638], ["O", 0.1262, 0.9611, 0.0461], ["Ga", 0.6804, 0.7034, 0.5143], ["O", 0.3253, 0.5694, 0.0833], ["O", 0.5663, 0.8151, 0.244], ["O", 0.9256, 0.5194, 0.4678], ["Ga", 0.587, 0.3696, 0.9622], ["O", 0.56, 0.5355, 0.4302], ["O", 0.7734, 0.2018, 0.1945], ["O", 0.141, 0.5804, 0.4587], ["O", 0.0963, 0.1285, 0.4447], ["O", 0.8422, 0.4671, 0.7351], ["Ga", 0.5159, 0.6847, 0.3485], ["Ga", 0.8661, 0.332, 0.2562], ["O", 0.8954, 0.5953, 0.2125], ["O", 0.1026, 0.5132, 0.9984], ["Ga", 0.0515, 0.3698, 0.0169], ["Ga", 0.811, 0.2486, 0.552], ["Ga", 0.1646, 0.6392, 0.6097], ["Y", 0.0717, 0.3924, 0.4981], ["Ga", 0.3308, 0.0884, 0.852], ["Ga", 0.6085, 0.2414, 0.1802], ["Ga", 0.2605, 0.5835, 0.3527], ["O", 0.4284, 0.1574, 0.7534], ["O", 0.1753, 0.9045, 0.3629], ["O", 0.32, 0.1966, 0.2558], ["O", 0.8302, 0.2238, 0.3997], ["Ga", 0.7189, 0.8441, 0.2814], ["O", 0.6942, 0.0442, 0.8557], ["O", 0.9182, 0.0808, 0.9779], ["Ga", 0.9295, 0.3371, 0.7679], ["Ga", 0.8732, 0.7271, 0.1017], ["O", 0.8393, 0.2596, 0.8688], ["O", 0.4917, 0.9263, 0.6594], ["O", 0.8273, 0.8957, 0.7549], ["O", 0.0371, 0.7404, 0.1023], ["Ga", 0.084, 0.1039, 0.9752], ["Ga", 0.1846, 0.391, 0.7646], ["O", 0.3698, 0.1637, 0.5172], ["Ga", 0.9984, 0.6044, 0.3426], ["Ga", 0.4312, 0.4826, 0.1668], ["O", 0.702, 0.3699, 0.55], ["O", 0.0112, 0.3586, 0.3111], ["O", 0.3435, 0.3907, 0.7871], ["O", 0.3577, 0.0701, 0.0086], ["Y", 0.6799, 0.9792, 0.6551], ["O", 0.1694, 0.0929, 0.8405], ["Ga", 0.3613, 0.6771, 0.9708], ["O", 0.7174, 0.9951, 0.3249], ["Ga", 0.1941, 0.9253, 0.7393], ["Ga", 0.3782, 0.2985, 0.3811], ["O", 0.7342, 0.4263, 0.2834], ["Y", 0.4073, 0.7578, 0.6668], ["Y", 0.1258, 0.2148, 0.2661], ["O", 0.3674, 0.6453, 0.8186], ["O", 0.5395, 0.0964, 0.2045], ["Ga", 0.4447, 0.5084, 0.8128], ["O", 0.9856, 0.0935, 0.2196], ["Ga", 0.1018, 0.9753, 0.4865], ["Ga", 0.8521, 0.09, 0.3123], ["O", 0.0629, 0.3405, 0.853], ["Ga", 0.4547, 0.516, 0.5476], ["O", 0.5446, 0.5928, 0.2074], ["Ga", 0.8316, 0.2159, 0.03], ["O", 0.9509, 0.2949, 0.6162], ["O", 0.7158, 0.6932, 0.3539], ["O", 0.1389, 0.5945, 0.25], ["O", 0.6668, 0.2442, 0.0147], ["Ga", 0.2126, 0.1704, 0.538], ["O", 0.4317, 0.9607, 0.3989], ["O", 0.7379, 0.6081, 0.6197], ["Ga", 0.7386, 0.5786, 0.2366], ["O", 0.5064, 0.3534, 0.1095], ["O", 0.9376, 0.9756, 0.3927], ["O", 0.5437, 0.2857, 0.3357], ["O", 0.2209, 0.3093, 0.4218], ["Ga", 0.2932, 0.9139, 0.0169], ["O", 0.3179, 0.9209, 0.8453], ["O", 0.2259, 0.7595, 0.0038], ["Ga", 0.3805, 0.2759, 0.6624], ["O", 0.9088, 0.3442, 0.0889], ["O", 0.5284, 0.7396, 0.5039], ["Ga", 0.4427, 0.0284, 0.5509], ["O", 0.5379, 0.532, 0.6861], ["O", 0.9806, 0.7574, 0.3725], ["O", 0.5308, 0.5126, 0.943], ["Ga", 0.6836, 0.457, 0.6877], ["O", 0.9914, 0.6809, 0.6558], ["Y", 0.0285, 0.9045, 0.2345], ["Ga", 0.705, 0.1975, 0.8105], ["O", 0.2161, 0.0113, 0.6047], ["O", 0.6235, 0.3391, 0.7997], ["O", 0.752, 0.1544, 0.6619], ["O", 0.1199, 0.4962, 0.669]]}, "structure_after_r2scan": {"lattice_angstrom": [[11.624, 0.099, 0.199], [0.099, 11.77, 0.079], [0.199, 0.079, 11.504]], "sites_fractional": [["O", 0.3632, 0.7124, 0.3199], ["Ga", 0.0698, 0.8375, 0.9752], ["Ga", 0.8813, 0.5779, 0.6238], ["Ga", 0.3316, 0.8671, 0.3166], ["Ga", 0.5591, 0.0419, 0.363], ["O", 0.5754, 0.0638, 0.5184], ["O", 0.3356, 0.5981, 0.5316], ["O", 0.2308, 0.7612, 0.6557], ["O", 0.2146, 0.2622, 0.6622], ["Ga", 0.9006, 0.8622, 0.4822], ["O", 0.0817, 0.865, 0.8181], ["Ga", 0.1633, 0.6191, 0.1045], ["O", 0.8471, 0.8597, 0.1878], ["O", 0.7378, 0.6629, 0.0938], ["Ga", 0.9635, 0.8288, 0.7236], ["Ga", 0.6397, 0.39, 0.4032], ["O", 0.4943, 0.7682, 0.9883], ["Ga", 0.5844, 0.7134, 0.0967], ["O", 0.7562, 0.8424, 0.5446], ["Ga", 0.8325, 0.9721, 0.9024], ["O", 0.3383, 0.9404, 0.1747], ["O", 0.017, 0.895, 0.5847], ["O", 0.4311, 0.353, 0.5319], ["O", 0.9021, 0.8352, 0.9634], ["O", 0.1166, 0.2405, 0.0709], ["O", 0.3574, 0.4602, 0.3115], ["Ga", 0.3863, 0.0941, 0.1641], ["O", 0.1243, 0.9673, 0.0522], ["Ga", 0.6852, 0.7083, 0.5086], ["O", 0.3273, 0.5737, 0.0794], ["O", 0.5708, 0.8087, 0.2291], ["O", 0.9178, 0.5364, 0.4723], ["Ga", 0.5822, 0.3681, 0.9604], ["O", 0.5669, 0.5304, 0.4218], ["O", 0.7695, 0.201, 0.1929], ["O", 0.1299, 0.593, 0.4673], ["O", 0.1095, 0.1082, 0.4464], ["O", 0.8338, 0.4688, 0.7359], ["Ga", 0.5228, 0.6795, 0.3374], ["Ga", 0.8647, 0.327, 0.2526], ["O", 0.9107, 0.6025, 0.217], ["O", 0.1019, 0.5167, 0.0115], ["Ga", 0.0482, 0.3766, 0.0206], ["Ga", 0.8086, 0.2477, 0.5535], ["Ga", 0.1455, 0.637, 0.6211], ["Y", 0.0589, 0.4064, 0.4927], ["Ga", 0.3204, 0.0968, 0.8537], ["Ga", 0.6036, 0.2407, 0.1796], ["Ga", 0.2678, 0.5905, 0.3724], ["O", 0.4292, 0.1458, 0.7488], ["O", 0.1795, 0.8913, 0.3614], ["O", 0.3177, 0.2011, 0.2577], ["O", 0.8181, 0.2252, 0.3984], ["Ga", 0.7157, 0.8479, 0.2724], ["O", 0.693, 0.046, 0.8636], ["O", 0.9157, 0.0845, 0.9822], ["Ga", 0.9263, 0.3424, 0.767], ["Ga", 0.8838, 0.7316, 0.1005], ["O", 0.8366, 0.2569, 0.8633], ["O", 0.4828, 0.9031, 0.6616], ["O", 0.8345, 0.9099, 0.7543], ["O", 0.0459, 0.7446, 0.1047], ["Ga", 0.0792, 0.1124, 0.9863], ["Ga", 0.1833, 0.3806, 0.7636], ["O", 0.3647, 0.1585, 0.5144], ["Ga", 0.004, 0.6225, 0.3488], ["Ga", 0.4298, 0.4866, 0.166], ["O", 0.7007, 0.3708, 0.5497], ["O", 0.0047, 0.3528, 0.3141], ["O", 0.341, 0.3822, 0.7853], ["O", 0.353, 0.0811, 0.0107], ["Y", 0.6655, 0.9768, 0.6649], ["O", 0.1646, 0.1177, 0.8517], ["Ga", 0.3691, 0.6837, 0.9674], ["O", 0.707, 0.9937, 0.3243], ["Ga", 0.2178, 0.8973, 0.7397], ["Ga", 0.3768, 0.3018, 0.3755], ["O", 0.7415, 0.4298, 0.2792], ["Y", 0.4191, 0.7312, 0.6493], ["Y", 0.1222, 0.2132, 0.2681], ["O", 0.362, 0.6398, 0.8161], ["O", 0.5361, 0.0989, 0.2094], ["Ga", 0.4347, 0.5011, 0.8131], ["O", 0.983, 0.0989, 0.2211], ["Ga", 0.1334, 0.9609, 0.4969], ["Ga", 0.8398, 0.0922, 0.31], ["O", 0.0544, 0.351, 0.8559], ["Ga", 0.4568, 0.5023, 0.5349], ["O", 0.5478, 0.589, 0.1975], ["Ga", 0.8279, 0.2188, 0.0274], ["O", 0.9472, 0.2986, 0.6126], ["O", 0.7195, 0.6963, 0.3483], ["O", 0.1493, 0.601, 0.2614], ["O", 0.6641, 0.245, 0.0145], ["Ga", 0.2093, 0.1852, 0.5272], ["O", 0.4254, 0.9559, 0.4013], ["O", 0.7265, 0.6131, 0.624], ["Ga", 0.7566, 0.5801, 0.2381], ["O", 0.5004, 0.3542, 0.1086], ["O", 0.9226, 0.9866, 0.395], ["O", 0.5473, 0.2869, 0.3339], ["O", 0.212, 0.3136, 0.4235], ["Ga", 0.2899, 0.9251, 0.0215], ["O", 0.3161, 0.9321, 0.8544], ["O", 0.2371, 0.7707, 0.0062], ["Ga", 0.3817, 0.2628, 0.6568], ["O", 0.9012, 0.3466, 0.0852], ["O", 0.5331, 0.7369, 0.4897], ["Ga", 0.4209, 0.0134, 0.5609], ["O", 0.5258, 0.5282, 0.6778], ["O", 0.9721, 0.7706, 0.376], ["O", 0.5307, 0.5101, 0.9337], ["Ga", 0.6764, 0.4578, 0.6859], ["O", 0.9862, 0.6808, 0.6744], ["Y", 0.0241, 0.9118, 0.2423], ["Ga", 0.7033, 0.1957, 0.8095], ["O", 0.2469, 0.9866, 0.6078], ["O", 0.6199, 0.3365, 0.7973], ["O", 0.7454, 0.1495, 0.6589], ["O", 0.121, 0.4883, 0.668]]}, "notes_on_the_results": {"known_limit": "Against 12 measured cases on GaN and SiC, ten of this method's conduction edges were within about 0.8 eV, as often high as low. MgO's was about 3 eV too low, and that of an oxide of Al and Ti 1.5 eV too high. So a change in the barrier for electrons between insulators was no better than predicting none. "}, "run_times": ["r²SCAN and HSE06 on the channel's crystal in our DFT code (8 atoms): 8 s on 16 vCPUs (Intel Xeon).", "melt, quench and vibrations of the glass with PET-MAD, 6 runs (120 atoms): 2,027 to 2,249 s each on 4 vCPUs (AMD EPYC).", "r²SCAN relaxation of the glass in our DFT code, 6 runs (120 atoms): 120 to 262 s each on 16 vCPUs (AMD EPYC).", "levels of the glass in our DFT code, once with HSE06 and twice with dielectric-dependent PBE0, 6 runs (120 atoms): 415 to 576 s each on 16 vCPUs (AMD EPYC, Intel Xeon).", "melt and quench of the insulator on the channel with PET-MAD, 10 runs (290 atoms): 598 to 3,081 s each on 16 vCPUs (AMD EPYC, Intel Xeon).", "r²SCAN relaxation of the stack in our DFT code, 10 runs (386 atoms): 175 to 486 s each on 16 vCPUs (AMD EPYC, Intel Xeon)."]}